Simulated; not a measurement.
{"formula": "Li2CaAu2As2", "space_group": "R-3m", "property": "relaxed structure and formation energy", "method": {"name": "r²SCAN", "program": "dft", "known_error": "On compounds other than oxides and halides in our tests, it missed measured formation enthalpies by 0.06 eV per atom and volumes by 1.6% on average. Its competing phases and elements may have used any of our builds. Put on one zero, their energies agreed within 0.13 meV per atom in nine of ten, but about one magnetic run in fifty ended in another state."}, "notes": ["A learned potential took the relaxation's first steps, and DFT finished it. No distortion of lower symmetry was looked for, except any that an order of spins or orbitals brings, so the crystal may be unstable against one.", "The values with spin–orbit coupling rest on a further run, with no atom moved. All the others leave it out.", "The hull is built from a list of measured and predicted phases of these elements, in the same method. Most of those were relaxed by a learned potential and then loosely by DFT, which in a few left the potential's cell as it was.", "In our tests the cohesive energies of 22 transition metals missed by 0.4 eV per atom on average, and a compound carries its elements' errors in proportion.", "The states at the Fermi level are averaged over about 0.1 eV.", "The formation energy is relative to bcc Li, fcc Ca, fcc Au and black As (not its usual form).", "Our list of phases has no other structure of this formula, so none was compared."], "values": {"formation_energy_eV_per_atom": -0.795, "energy_above_hull_meV_per_atom": 0, "cohesive_energy_eV_per_atom": 3.34, "band_gap_eV": 0.0, "states_at_fermi_level_per_eV_per_atom": 0.13, "unenhanced_sommerfeld_coefficient_mJ_per_K2_per_mol_of_atoms": 0.3, "density_g_per_cm3": 7.56, "volume_Å3_per_atom": 18.74, "magnetic_order": "none", "formation_energy_with_spin_orbit_eV_per_atom": -0.801, "band_gap_with_spin_orbit_eV": 0.0, "states_at_fermi_level_with_spin_orbit_per_eV_per_atom": 0.13, "dimensions_of_bonding": 3, "is_polar": false, "nearest_neighbours_Å": {"Au–As": 2.56, "Li–As": 2.66, "Ca–As": 3.17}, "neighbours": {"Li": "4 As (1 at 2.66 and 3 at 2.89 Å), 3 Au at 2.75 Å and 3 Li at 2.84 Å [LiAs₄ tetrahedron, angles 99 to 119°]", "Ca": "6 As at 3.17 Å [CaAs₆ octahedron]", "Au": "3 As at 2.56 Å and 3 Li at 2.75 Å", "As": "3 Au at 2.56 Å, 4 Li (1 at 2.66 and 3 at 2.89 Å) and 3 Ca at 3.17 Å"}, "shortest_distances_of_other_pairs_Å": {"Li–Ca": 3.27, "Ca–Au": 3.36, "Au–Au": 3.42}, "lowest_mixture_of_other_formulas": [{"formula": "Li2AuAs", "space_group": "Cmcm", "share_of_atoms": 0.571, "formation_energy_eV_per_atom": -0.64, "structure_is_by_analogy": true}, {"formula": "CaAuAs", "space_group": "P6_3/mmc", "share_of_atoms": 0.429, "formation_energy_eV_per_atom": -0.992, "structure_is_from": "the Materials Project"}], "energy_above_that_mixture_meV_per_atom": -4}, "structure": {"cell": {"a": 4.399, "c": 23.489}, "sites": [["Li", "6c", 0, 0, 0.1394], ["Ca", "3a", 0, 0, 0], ["Au", "6c", 0, 0, 0.4273], ["As", "6c", 0, 0, 0.2528]], "relaxed_in": "r²SCAN", "before_relaxation": {"source": "a calculated one from the Alexandria database", "space_group": "R-3m", "cell": {"a": 4.44, "c": 23.508}, "sites": [["Li", "6c", 0, 0, 0.1402], ["Ca", "3a", 0, 0, 0], ["Au", "6c", 0, 0, 0.4293], ["As", "6c", 0, 0, 0.254]]}}, "notes_on_the_results": {"notes": ["Through its 4 As, Li shares a face with 1 Ca, edges with 3 Li and 3 Au, and corners with 6 Li (Li–As–Li 99°), 9 Ca and 6 Au. Through its 6 As, Ca shares faces with 2 Li, edges with 6 Ca and 6 Au, and corners with 18 Li and 6 Au. Through its 3 As, Au shares edges with 3 Li and 3 Ca, and corners with 6 Li, 3 Ca and 6 Au (Au–As–Au 119°).", "The relaxed crystal is itself among the listed phases, one from Alexandria.", "No moments survive from a start with parallel spins.", "It has no gap, as the valence and conduction bands overlap, by at least 0.57 eV.", "With spin–orbit coupling it has no gap, as the valence and conduction bands overlap by at least 0.52 eV. Without it there is none, as they overlap by at least 0.57 eV. The two overlaps come from different k-points, so a change in them needn't all be the coupling's."]}, "run_times": {"relaxation_and_ground_state": ["The learned potential PET-MAD, first guess at the structure, which DFT may not use (7 atoms): 12 s on 4 vCPUs (AMD EPYC).", "r²SCAN single point, 4 runs (7 atoms): from 7 s (256 k-points, light settings) to 17 s (864 k-points) on 4 vCPUs (Intel Xeon), summing to 45 s.", "r²SCAN relaxation (7 atoms, 338 k-points, 8 steps): 28 s on 4 vCPUs (Intel Xeon).", "r²SCAN single point with band energies, 3 runs (7 atoms, 392 k-points): from 12 s (bands at 41 k-points) to 23 s (bands at 180 k-points) on 4 vCPUs (Intel Xeon), summing to 49 s.", "r²SCAN single point with band energies (7 atoms, 392 k-points, bands at 612 k-points): 14 s on 16 vCPUs (Intel Xeon).", "r²SCAN single point with density of states (7 atoms, 196 k-points, 1,568-point k-mesh for the density of states): 31 s on 4 vCPUs (Intel Xeon).", "r²SCAN+SOC single point with density of states (7 atoms, 196 k-points, 1,568-point k-mesh for the density of states): 19 s on 16 vCPUs (Intel Xeon).", "r²SCAN+SOC single point with band energies (7 atoms, 196 k-points, bands at 11 k-points): 9 s on 16 vCPUs (Intel Xeon).", "Together these used 22 vCPU-minutes."]}}